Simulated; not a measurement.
{"formula": "MgGaAlF6", "space_group": "P312", "property": "Bader charges", "method": {"name": "r²SCAN, with Bader's analysis of the density", "program": "our DFT code", "known_error": "In our tests on over 100 crystals, our DFT code's and VASP's mean charges of an element differed by 0.01 e in the median, and by about 0.3 e at most, in perchlorates, where our DFT code's match a calculation with all the electrons."}, "notes": ["A Bader charge is not an oxidation state: in a salt it's usually smaller, and in an alloy it also counts how the atoms share the space.", "Our own script averages the atoms' charges, and gives any maximum of the density on a bond between two like atoms of a non-metal or metalloid to those atoms.", "The remaining notes are on the crystal's structure and ground state.", "The gap of a halide in r²SCAN is typically 25 to 35% too narrow, by our tests."], "values": {"mean_charges_e": {"Mg": 1.79, "Ga": 0.95, "Al": 2.63, "F": -0.9}, "mean_basin_volumes_Å3": {"Mg": 4.5, "Ga": 23.9, "Al": 3.0, "F": 15.5}}, "structure": {"cell": {"a": 5.104, "c": 5.622}, "sites": [["Mg", "1a", 0, 0, 0], ["Ga", "1d", "1/3", "2/3", 0.5], ["Al", "1e", "2/3", "1/3", 0], ["F", "6l", 0.3584, 0.0553, 0.8185]], "relaxed_in": "r²SCAN", "starting_structure": "a calculated one from the Alexandria database"}, "ground_state": {"method": "r²SCAN", "program": "our DFT code", "energy_above_hull_meV_per_atom": 123, "magnetic_order": "none"}, "notes_on_the_results": {"notes": ["The basins leave out 2% of the cell, where the density is under 0.001 electrons per bohr³."]}, "run_times": {"this_property": ["Our DFT code, r²SCAN single point with Bader charges (9 atoms, 448 k-points): 15 s on 4 vCPUs (AMD EPYC)."]}}